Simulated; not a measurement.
{"formula": "La5Mg4Zn4", "space_group": "I4/m", "property": "Bader charges", "method": {"name": "r²SCAN, with Bader's analysis of the density", "program": "our DFT code", "known_error": "In our tests on over 100 crystals, our DFT code's and VASP's mean charges of an element differed by 0.01 e in the median, and by about 0.3 e at most, in perchlorates, where our DFT code's match a calculation with all the electrons."}, "notes": ["Sites are numbered by element in the order of the structure's list, and are given only where an element's atoms differ by 0.05 e or more.", "A Bader charge is not an oxidation state: in a salt it's usually smaller, and in an alloy it also counts how the atoms share the space.", "Our own script averages the atoms' charges, and gives any maximum of the density on a bond between two like atoms of a non-metal or metalloid to those atoms.", "Electrons between the atoms, as in an electride, count as an atom's unless the density has a maximum there."], "structure": {"cell": {"a": 12.092, "c": 4.688}, "sites": [["La", "2a", 0, 0, 0], ["La", "8h", 0.2893, 0.3628, 0], ["Mg", "8h", 0.1033, 0.5744, 0], ["Zn", "8h", 0.0531, 0.2585, 0]], "relaxed_in": "r²SCAN", "starting_structure": "a calculated one from the Alexandria database"}, "values": {"mean_charges_e": {"La": 0.95, "Mg": 0.99, "Zn": -2.18}, "charges_of_unlike_sites_e": {"La1": 0.74, "La2": 1.01}, "mean_basin_volumes_Å3": {"La": 29.4, "Mg": 12.1, "Zn": 36.8}}, "ground_state": {"method": "r²SCAN", "program": "our DFT code", "energy_above_hull_meV_per_atom": 40, "magnetic_order": "none"}, "run_times": {"this_property": ["Our DFT code, r²SCAN single point with Bader charges (13 atoms, 324 k-points): 20 s on 16 vCPUs (AMD EPYC)."]}}